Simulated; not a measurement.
{"formula": "Tl2ZnSnBr6", "space_group": "R-3", "property": "electric field gradients and quadrupole couplings", "method": {"name": "r²SCAN+rVV10", "program": "dft", "known_error": "In our tests on 74 crystals, 83 quadrupole couplings of various elements lay typically 10% from the measured ones, and within 25% four times in five, though small ones can be far off."}, "notes": ["The gradients are for atoms at rest. Vzz is the tensor's principal value of largest size. A coupling is the size of eQVzz/h, for the isotope's tabulated quadrupole moment Q (Stone, IAEA, INDC(NDS)-0833, 2021).", "Spin–orbit coupling is left out, which can move the gradients at and beside Tl and Sn. In our tests it moved some heavy elements' by next to nothing, and Bi's in Bi₂Se₃ by over half.", "We haven't compared a gradient at Tl with measurement, so the known error doesn't cover it.", "The remaining notes are on the crystal's structure and ground state.", "Without spin–orbit coupling, the gap in r²SCAN+rVV10 of a halide of Tl or Pb is typically about 10% too narrow."], "structure": {"cell": {"a": 7.769, "c": 17.975}, "sites": [["Tl", "6c", 0, 0, 0.236], ["Zn", "3a", 0, 0, 0], ["Sn", "3b", 0, 0, 0.5], ["Br", "18f", 0.0272, 0.4371, 0.7489]], "relaxed_in": "r²SCAN+rVV10", "starting_structure": "a calculated one from the Alexandria database"}, "values": {"sites": {"Tl": {"Vzz_1e21_V_per_m2": 5.76, "asymmetry": 0.0}, "Zn": {"Vzz_1e21_V_per_m2": 0.23, "asymmetry": 0.0, "isotope": "67Zn", "quadrupole_coupling_size_MHz": 0.689, "highest_NQR_line_MHz": 0.207}, "Sn": {"Vzz_1e21_V_per_m2": 2.27, "asymmetry": 0.0}, "Br": {"Vzz_1e21_V_per_m2": 22.2, "asymmetry": 0.08, "Vzz_axis": "towards a neighbouring Zn", "isotope": "79Br", "quadrupole_coupling_size_MHz": 166, "highest_NQR_line_MHz": 83.0}}}, "ground_state": {"method": "r²SCAN+rVV10", "program": "dft", "energy_above_hull_meV_per_atom": 70, "magnetic_order": "none"}, "notes_on_the_results": {"notes": ["Among the atoms of Br, Vzz lies along 3 different directions.", "By Löwdin's projections, Br's p orbital along the axis of Vzz holds 1.72 electrons, and the two across it 1.87 each on average. These counts move charge from anions to cations, so they compare only between sites with like neighbours, and to about 0.03 electron. In our tests an imbalance of under 0.2 electron followed the gradient poorly.", "The remaining notes are on the crystal's structure and ground state.", "The crystal's relaxation began in space group R3 with 10 atoms in the primitive cell, and ended within 0.03 Å of the higher symmetry of space group R-3."]}, "run_times": {"this_property": ["r²SCAN+rVV10 single point with electric field gradients (10 atoms, 5×5×5 k-mesh): 39 s on 4 vCPUs (Intel Xeon).", "r²SCAN+rVV10 single point (10 atoms, 5×5×5 k-mesh): 46 s on 4 vCPUs (Intel Xeon).", "Together these used 5.7 vCPU-minutes."]}}